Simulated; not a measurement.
{"formula": "Bi2Te2Se", "space_group": "R-3m", "property": "point defect", "of": {"defect": "N on Te's site"}, "method": {"name": "HSE06 supercell at one k-point, with the atoms held where r²SCAN+rVV10 left them after a search in PBEsol, and corrected for its size", "program": "VASP 6.6.1, with our DFT code for the band gap and the permittivities, and pydefect 0.10.1 for the correction", "known_error": "Only two deep acceptors' levels were checked, which were 0.06 and 0.13 eV deeper than measured."}, "notes": ["Charges from +1 to −1 were calculated, in a supercell of 50 atoms whose images lie 11.4 Å apart. There, at one mean-value k-point, away from Γ, VASP relaxed seven defect structures with PBEsol, and then, with r²SCAN+rVV10, the best at each charge that the defect held. A relaxation stops, often at its first step in the second functional, once it is predicted to gain under 4 meV more in the first or 8 meV in the second, and that gain is counted. One that runs out of steps may have up to 50 meV left. The size correction (after Kumagai and Oba) uses a static permittivity of 18 to 83 by axis.", "Only the nearest neighbours are listed, so longer bonds may be left out.", "A shallow level's depth isn't the hybrid's own, since the model takes its mass and permittivity from the study in r²SCAN.", "The remaining notes are on the crystal's structure and ground state.", "The ground state's two gaps alone don't show whether spin–orbit coupling has inverted the bands.", "Without spin–orbit coupling, the gap in r²SCAN+rVV10 of a compound of Pb, Bi or Po can be far wider than the real one, as it is in PbTe and Bi₂Te₃.", "With spin–orbit coupling a gap in r²SCAN+rVV10 is usually too narrow, unless the bands are inverted, so it needn't be nearer the real one than the gap without."], "caution": "Some of these results are doubtful; see the notes after them.", "values": {"host_band_gap_eV": 0.71, "stable_charges": [0, -1], "transition_levels": [{"charges": "0/-1", "above_valence_band_eV": 0.0, "below_conduction_band_eV": 0.71, "kind": "shallow acceptor"}]}, "structure": {"cell": {"a": 4.303, "c": 30.935}, "sites": [["Bi", "6c", 0, 0, 0.3931], ["Te", "6c", 0, 0, 0.2168], ["Se", "3a", 0, 0, 0]], "relaxed_in": "r²SCAN+rVV10", "starting_structure": "a calculated one from the Materials Project"}, "ground_state": {"method": "r²SCAN+rVV10", "program": "our DFT code", "energy_above_hull_meV_per_atom": 0, "magnetic_order": "none"}, "notes_on_the_results": {"notes": ["VASP then ran HSE06 on two of the defect's structures and on the perfect cell, with the atoms held. Those are the states that were stable in r²SCAN or might become so, and the hybrid hasn't tested any other charge. The valence-band top is the perfect cell's highest level, moved by r²SCAN's step from its k-point to the true top, and the gap of 0.7 eV is HSE06's by our DFT code. These values leave out spin–orbit coupling, which narrows the ground state's gap by 0.31 eV.", "As the Fermi level rises through the gap, the defect's charge goes from 0 to −1. (0/−1) is shallow: no deeper state of its hole was found, and a hydrogen-like model with a calculated band mass of 0.25 free-electron masses binds it by under 0.01 eV. No positive state was found to be stable in the gap.", "Counting from the valence-band top, the study from r²SCAN+rVV10's energies, in the same gap, has (0/−1) shallow, under 0.01 eV from the valence-band top by a hydrogen-like model.", "At a charge of −1, it has 3 Bi at 2.24 Å, where Te had 3 Bi at 3.04 Å, and lies 1.0 Å off the site.", "In HSE06 some of the charge is in a band at a charge of 0, so that state is left out.", "These further numbers aren't settled. A state at a charge of 0 isn't counted, since some of the charge is in a band. If it is counted, then by HSE06's own states, at 0 and −1, (0/−1) lies 0.09 eV inside the valence band. The energy of so spread a hole depends on the cell. At its one k-point, the perfect crystal's highest filled level lies 0.20 eV below the valence-band top, and the hole gains up to 0.08 eV by exchange with itself."]}, "run_times": {"this_property": ["Our DFT code, r²SCAN single point, 2 runs (5 atoms): 3 s (64 k-points) and 4 s (338 k-points) on 4 vCPUs (AMD EPYC).", "Our DFT code, r²SCAN single point with band energies, 3 runs (5 atoms): from 6 s (147 k-points, bands at 3 k-points) to 7 s (147 k-points, bands at 88 k-points) on 4 vCPUs (AMD EPYC), summing to 19 s.", "Our DFT code, HSE06 single point with band energies (5 atoms, 100 k-points, bands at 4 k-points): 6.5 min on 16 vCPUs (AMD EPYC).", "Our DFT code, r²SCAN DFPT Γ-point phonons, permittivity and Born charges with their ground state (5 atoms, 338 k-points, further k-points of its own for the field's response): 79 s on 16 vCPUs (AMD EPYC).", "pydefect, finite-size charge corrections, 7 runs: 2 to 3 s each on 4 vCPUs, summing to 20 s.", "Its runs, timed or not, include those on the perfect crystal, and the semilocal search for the defect's structures."]}}